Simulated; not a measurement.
{"formula": "CsLiSO4", "space_group": "Pnma", "property": "point defect", "of": {"defect": "F on O's site", "site": ["O", "4c", 0.0391, 0.25, 0.5783]}, "method": {"name": "HSE06 supercell at one k-point, with the atoms held where r²SCAN left them after a search in PBEsol, and corrected for its size", "program": "VASP 6.6.1, with our DFT code for the band gap and the permittivities, and pydefect 0.10.1 for the correction", "known_error": "Twenty donors' levels were 0.13 eV from measured ones on average, but the eight deeper than 0.1 eV were 0.3 off and the worst 1.2; it binds localised holes less deeply than our study in r²SCAN, by up to 2 eV in the widest gaps."}, "notes": ["Only the nearest neighbours are listed, so longer bonds may be left out.", "The remaining notes are on the crystal's structure and ground state.", "The gap in r²SCAN is typically 20 to 30% too narrow, by our tests."], "caution": "Some of these results are doubtful; see the notes after them.", "values": {"host_band_gap_eV": 7.13, "stable_charges": [1, -1], "transition_levels": [{"charges": "+1/-1", "above_valence_band_eV": 3.61, "below_conduction_band_eV": 3.52}]}, "structure": {"cell": {"a": 8.659, "b": 5.456, "c": 9.567}, "sites": [["Cs", "4c", 0.0034, 0.25, 0.2184], ["Li", "4c", 0.3204, 0.25, 0.9171], ["S", "4c", 0.2091, 0.25, 0.5798], ["O", "4c", 0.0391, 0.25, 0.5783], ["O", "4c", 0.2653, 0.25, 0.7255], ["O", "8d", 0.2316, 0.5291, 0.0071]], "relaxed_in": "r²SCAN", "starting_structure": "a measured one from the Crystallography Open Database"}, "ground_state": {"method": "r²SCAN", "program": "our DFT code", "energy_above_hull_meV_per_atom": 0, "magnetic_order": "none"}, "notes_on_the_results": {"notes": ["The perfect crystal gains by a distortion that a defect or a carrier set off in another calculation, so it is probably unstable at 0 K, and these numbers are for the undistorted form.", "Charges from +1 to −1 were calculated, in a supercell of 56 atoms whose images lie 10.2 Å apart. There, at one mean-value k-point, away from Γ, VASP relaxed 13 defect structures with PBEsol, and then, with r²SCAN, the best at each charge that the defect held. A relaxation stops, often at its first step in the second functional, once it is predicted to gain under 4 meV more in the first or 8 meV in the second, and that gain is counted. One that runs out of steps may have up to 50 meV left. The size correction (after Kumagai and Oba) uses a static permittivity taken as 6.2 to 8.7 by axis. In our DFT code's perturbation theory with r²SCAN a polar vibration is imaginary, at 39i cm⁻¹, so the crystal has no static permittivity of its own, and that vibration is taken as real and very soft. Of three sites it is on the one that is lowest at a charge of +1, by 0.11 and 0.11 eV in PBEsol. Its other charges were started only there, and on another site its levels may differ.", "VASP then ran HSE06 on three of the defect's structures and on the perfect cell, with the atoms held. Those are the states that were stable in r²SCAN or might become so, and the hybrid hasn't tested any other charge. The valence-band top is the perfect cell's highest level, moved by r²SCAN's step from its k-point to the true top, and the gap of 7.1 eV is HSE06's by our DFT code.", "As the Fermi level rises through the gap, the defect's charge goes from +1 to −1. (+1/−1) lies 3.61 eV above the valence-band top and 3.52 eV below the conduction-band bottom. It takes more than one electron at once (negative U), and there the charge 0 lies 0.70 eV higher.", "Counting from the valence-band top, the study from r²SCAN's energies, in the same gap, has (+1/0) unsettled at 3.16 eV; (0/−1) at 3.74 eV. That study's energy at a charge of 0 isn't plain r²SCAN's, whose self-interaction tends to spread a carrier. The trapped hole's energy is taken from its orbital, as calculated in the same structure without that carrier.", "At a charge of +1, it has 1 S at 1.61 Å and 1 Li at 2.17 Å, where O had 1 S at 1.47 Å and 1 Li at 1.89 Å, and lies 0.3 Å off the site. At a charge of −1, it has 1 Li at 1.71 Å, where O had 1 S at 1.47 Å and 1 Li at 1.89 Å (of which 1 S is now 3.19 Å away), and lies 0.7 Å off the site, and one S atom has moved 1.1 Å away from the defect's site.", "At a charge of −1, HSE06 leaves a force of 0.9 eV/Å, net of any in the perfect cell, on an atom, so that state might gain up to some tenths of an eV by relaxing. With self-interaction taken out, the study in r²SCAN traps a hole 3.74 eV from the valence-band top, at a charge of 0. Methods can differ by half an eV or more on such a carrier, even on one structure.", "At a charge of 0 and −1 at least one starting structure didn't settle, or rearranged the whole cell, and is left out.", "HSE06 often makes so wide a gap too narrow, by a few tenths of an eV or, in the widest, by over 2 eV, so levels may lie further from one edge or both than is given, and one just inside the true gap may be missed.", "Another form of this crystal is 1 meV per atom lower, so this one may be unstable to a distortion that this supercell can't hold."]}, "run_times": {"this_property": ["Our DFT code, r²SCAN single point (28 atoms, 24 k-points): 15 s on 4 vCPUs (AMD EPYC).", "Our DFT code, HSE06 single point (28 atoms, 18 k-points): 75 s on 16 vCPUs (AMD EPYC).", "Our DFT code, r²SCAN single point with band energies (28 atoms, 54 k-points, bands at 4 k-points): 20 s on 4 vCPUs (AMD EPYC).", "Our DFT code, r²SCAN DFPT Γ-point phonons, permittivity and Born charges with their ground state (28 atoms, 24 k-points, further k-points of its own for the field's response): 76 s on 16 vCPUs (AMD EPYC).", "pydefect, finite-size charge corrections, 21 runs: 2 to 3 s each on 4 vCPUs, summing to 48 s.", "Its runs, timed or not, include those on the perfect crystal, and the semilocal search for the defect's structures."]}}